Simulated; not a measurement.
{"material": "Bi₂Te₃ on Sb₂Te₂Se", "family": "stacked monolayers of unlike semiconductors", "design": {"first": "Sb2Te2Se", "second": "Bi2Te3"}, "what": "The band offsets of one monolayer on another. The barrier for an electron is the second sheet's conduction edge less the first's, and for a hole the first's valence edge less the second's. Where a sheet's two faces are of different elements, the one named last faces the other sheet. A polar sheet's free structure may be given either way up. No sheet's stability was tested. Structures are Cartesian, in Å.", "method": "The programs are VASP 6.6.1 (our patched build r9) and our DFT code, both without spin polarisation. Each free sheet is relaxed in r²SCAN+rVV10 in VASP, within its structure type, after a rough relaxation in PBEsol. Its band edges against the vacuum are from HSE06 in VASP, plus a shift by spin–orbit coupling. Its r²SCAN edges, which are given for comparison, are also VASP's, without the coupling. For Sb₂Te₂Se, the spin–orbit shift is from r²SCAN in VASP. For Bi₂Te₃, the spin–orbit shift is the difference between HSE06's bands with and without the coupling, in our DFT code. That sheet's bands are then interpolated onto a finer k-mesh, with the help of r²SCAN's bands with the coupling, also from our DFT code. A slightly strained common cell gives the spacing, the binding and the dipole that joining makes, which is added to the offsets. The stack is relaxed in r²SCAN+rVV10 in VASP, with no dipole correction. Its binding and dipole are from single points in r²SCAN+rVV10 in our DFT code, with a dipole correction and without spin–orbit coupling. The common cell stands for a twisted or incommensurate stack, on which the spacing and binding depend. The sheets' mixing of states and screening of each other are left out, as are excitons, and an alloy is one ordered cell. The check against measurements used only VASP, with spin–orbit shifts from r²SCAN, so the steps in our DFT code are untested against measurement.", "check_against_measurements": {"summary": "No barrier for electrons was scored against a measurement in this family. Five between dichalcogenides of Mo, W or Pt were missed by 0.07 eV on average (Baranowski 2017, Li 2021, Catanzaro 2023, Zhao 2024, Zhang 2025). The one that was found for another sheet, from MoS₂ into BN, is converted from two measurements for holes that disagree (Xing 2020, Huberich 2026), and the calculation is 1.3 eV under their mean. The barrier for holes failed its check, mostly through doubtful measurements that it missed by up to 2.8 eV, as from WSe₂ into SnS₂ (Zribi 2019). It was 0.4 to 0.5 eV too small into BN from three dichalcogenides (Ulstrup 2019, Sushko 2020, Magorrian 2022), and 0.4 too large from MoSe₂ into PbI₂ (Xiao 2020). From WS₂ into GaS it is 0.97 eV, against 0.58 for stoichiometric GaS and 0.92 for a sulphur-poor film (Lu 2021). The least change below is a guess from those misses. No binding energy was checked.", "properties": {"barrier for electrons": {"bar": "unchecked", "least_change_taken_as_resolved": "0.6 eV"}}, "failed": {"barrier for holes": "an error in a change of 1.12 eV, against a bar of 0.35 and 1.07 for predicting no change, mostly through three doubtful measurements among nine"}}, "caution": "Some of these results are doubtful; see the notes after them.", "first": {"name": "Sb2Te2Se", "formula": "Sb2Te2Se", "structure_type": "five planes, like Bi₂Te₃", "edges_against_the_facing_vacuum_eV": {"r2SCAN": {"valence": -5.104, "conduction": -4.239}, "HSE06": {"valence": -5.261, "conduction": -4.224}, "HSE06_with_spin_orbit_shift": {"valence": -5.204, "conduction": -4.442}}, "edges_in_this_cell's_zone": ["0.13 Å⁻¹ from Γ", "Γ"], "gap_eV": 0.762, "least_direct_gap_eV": 0.949, "vacuum_rise_from_far_to_facing_side_eV": 0.0, "before_relaxing": {"symbols": ["Te", "Sb", "Se", "Sb", "Te"], "cell": [[4.245, 0.0, 0.0], [-2.1225, 3.676278, 0.0], [0.0, 0.0, 18.845763]], "positions": [[0.0, 0.0, 7.0], [0.0, 2.450852, 8.415], [2.1225, 1.225426, 9.422881], [0.0, 0.0, 10.430763], [0.0, 2.450852, 11.845763]]}, "relaxed": {"symbols": ["Te", "Sb", "Se", "Sb", "Te"], "cell": [[4.186684, 0.0, 0.0], [-2.093342, 3.625775, 0.0], [0.0, 0.0, 21.052656]], "positions": [[0.0, 0.0, 7.0], [0.0, 2.417183, 8.733736], [2.093342, 1.208592, 10.526328], [-0.0, 0.0, 12.31892], [0.0, 2.417183, 14.052656]]}}, "second": {"name": "Bi2Te3", "formula": "Bi2Te3", "structure_type": "five planes, like Bi₂Te₃", "edges_against_the_facing_vacuum_eV": {"r2SCAN": {"valence": -5.629, "conduction": -4.309}, "HSE06": {"valence": -5.79, "conduction": -4.307}, "HSE06_with_spin_orbit_shift": {"valence": -5.586, "conduction": -5.146}}, "edges_in_this_cell's_zone": ["0.28 Å⁻¹ from Γ", "Γ"], "gap_eV": 0.439, "least_direct_gap_eV": 0.609, "vacuum_rise_from_far_to_facing_side_eV": -0.0, "before_relaxing": {"symbols": ["Te", "Bi", "Te", "Bi", "Te"], "cell": [[4.5, 0.0, 0.0], [-2.25, 3.897114, 0.0], [0.0, 0.0, 20.0]], "positions": [[0.0, 0.0, 7.0], [0.0, 2.598076, 8.5], [2.25, 1.299038, 10.0], [0.0, 0.0, 11.5], [0.0, 2.598076, 13.0]]}, "relaxed": {"symbols": ["Te", "Bi", "Te", "Bi", "Te"], "cell": [[4.37051, 0.0, 0.0], [-2.185255, 3.784972, 0.0], [0.0, 0.0, 21.554565]], "positions": [[0.0, 0.0, 7.0], [-0.0, 2.523315, 8.7212], [2.185255, 1.261657, 10.777283], [-0.0, 0.0, 12.833365], [0.0, 2.523315, 14.554565]]}}, "alignment": "type II, with electrons in Bi₂Te₃ and holes in Sb₂Te₂Se, 0.05 eV apart", "barriers_from_first_into_second_eV": {"electron": -0.708, "hole": 0.386}, "stack": {"principal_strains": [[0.0222, 0.0222], [-0.0208, -0.0208]], "spacing_A": 3.561, "rigid_binding_meV_per_A2": 14.58, "rise_of_second_sheet_by_the_dipole_eV": -0.004, "before_relaxing": {"symbols": ["Te", "Sb", "Se", "Sb", "Te", "Te", "Sb", "Se", "Sb", "Te", "Te", "Sb", "Se", "Sb", "Te", "Te", "Sb", "Se", "Sb", "Te", "Te", "Sb", "Se", "Sb", "Te", "Te", "Sb", "Se", "Sb", "Te", "Te", "Sb", "Se", "Sb", "Te", "Te", "Bi", "Te", "Bi", "Te", "Te", "Bi", "Te", "Bi", "Te", "Te", "Bi", "Te", "Bi", "Te", "Te", "Bi", "Te", "Bi", "Te", "Te", "Bi", "Te", "Bi", "Te", "Te", "Bi", "Te", "Bi", "Te", "Te", "Bi", "Te", "Bi", "Te"], "cell": [[11.322716, 0.0, 0.0], [-5.661357, 9.805758, 0.0], [0.0, 0.0, 32.189221]], "positions": [[7.278889, 1.400823, 7.0], [4.852593, 0.933882, 8.733736], [5.661358, 3.268586, 10.526328], [7.278889, 1.400823, 12.31892], [4.852593, 0.933882, 14.052656], [6.470124, 5.60329, 7.0], [4.043828, 5.13635, 8.733736], [4.852593, 7.471054, 10.526328], [6.470124, 5.60329, 12.31892], [4.043828, 5.13635, 14.052656], [3.235062, 2.801645, 7.0], [0.808766, 2.334704, 8.733736], [1.617531, 4.669409, 10.526328], [3.235062, 2.801645, 12.31892], [0.808766, 2.334704, 14.052656], [0.0, 0.0, 7.0], [3.235063, 9.338817, 8.733736], [9.705185, 1.867763, 10.526328], [0.0, 0.0, 12.31892], [3.235063, 9.338817, 14.052656], [2.426297, 7.004113, 7.0], [1e-06, 6.537172, 8.733736], [0.808766, 8.871876, 10.526328], [2.426297, 7.004113, 12.31892], [1e-06, 6.537172, 14.052656], [-0.808765, 4.202468, 7.0], [8.087655, 3.735527, 8.733736], [-2.426296, 6.070231, 10.526328], [-0.808765, 4.202468, 12.31892], [8.087655, 3.735527, 14.052656], [-1.61753, 8.404936, 7.0], [-4.043826, 7.937995, 8.733736], [2.426296, 0.466941, 10.526328], [-1.61753, 8.404936, 12.31892], [-4.043826, 7.937995, 14.052656], [1.927531, 8.574936, 25.189221], [2.736297, 6.240231, 23.468021], [0.31, 6.707172, 21.411938], [1.927531, 8.574936, 19.355856], [2.736297, 6.240231, 17.634656], [5.162593, 5.77329, 25.189221], [5.971358, 3.438586, 23.468021], [3.545062, 3.905527, 21.411938], [5.162593, 5.77329, 19.355856], [5.971358, 3.438586, 17.634656], [8.397654, 2.971645, 25.189221], [9.20642, 0.636941, 23.468021], [6.780123, 1.103882, 21.411938], [8.397654, 2.971645, 19.355856], [9.20642, 0.636941, 17.634656], [-2.116296, 7.174113, 25.189221], [-1.30753, 4.839408, 23.468021], [7.588889, 5.30635, 21.411938], [-2.116296, 7.174113, 19.355856], [-1.30753, 4.839408, 17.634656], [1.118766, 4.372468, 25.189221], [1.927531, 2.037763, 23.468021], [-0.498765, 2.504705, 21.411938], [1.118766, 4.372468, 19.355856], [1.927531, 2.037763, 17.634656], [4.353827, 1.570823, 25.189221], [-0.498765, 9.041876, 23.468021], [-2.925061, 9.508818, 21.411938], [4.353827, 1.570823, 19.355856], [-0.498765, 9.041876, 17.634656], [0.31, 0.17, 25.189221], [6.780124, 7.641054, 23.468021], [4.353827, 8.107995, 21.411938], [0.31, 0.17, 19.355856], [6.780124, 7.641054, 17.634656]]}, "relaxed": {"symbols": ["Te", "Sb", "Se", "Sb", "Te", "Te", "Sb", "Se", "Sb", "Te", "Te", "Sb", "Se", "Sb", "Te", "Te", "Sb", "Se", "Sb", "Te", "Te", "Sb", "Se", "Sb", "Te", "Te", "Sb", "Se", "Sb", "Te", "Te", "Sb", "Se", "Sb", "Te", "Te", "Bi", "Te", "Bi", "Te", "Te", "Bi", "Te", "Bi", "Te", "Te", "Bi", "Te", "Bi", "Te", "Te", "Bi", "Te", "Bi", "Te", "Te", "Bi", "Te", "Bi", "Te", "Te", "Bi", "Te", "Bi", "Te", "Te", "Bi", "Te", "Bi", "Te"], "cell": [[11.322716, 0.0, 0.0], [-5.661357, 9.805758, 0.0], [0.0, 0.0, 32.211434]], "positions": [[7.277736, 1.40074, 7.002371], [4.853587, 0.92753, 8.689736], [5.660368, 3.266361, 10.472521], [7.273378, 1.405932, 12.223106], [4.842486, 0.951545, 13.935416], [6.473061, 5.601907, 7.001973], [4.034638, 5.138669, 8.695507], [4.856241, 7.467894, 10.462332], [6.468838, 5.590357, 12.211206], [4.056087, 5.131051, 13.934261], [3.234297, 2.801579, 7.001894], [0.810056, 2.339694, 8.7002], [1.613687, 4.662191, 10.44207], [3.244453, 2.804143, 12.221835], [0.77804, 2.344987, 13.911549], [-0.001834, -0.001159, 7.000526], [3.235393, 9.337226, 8.697371], [9.701116, 1.868296, 10.464234], [-0.002487, 0.004807, 12.186776], [3.225606, 9.303694, 13.910741], [2.428492, 7.001294, 7.0], [0.002229, 6.533772, 8.703913], [0.819258, 8.874175, 10.454425], [2.421582, 7.002772, 12.226331], [0.005658, 6.540185, 13.947387], [-0.811855, 4.202949, 7.00014], [8.091914, 3.740501, 8.690826], [-2.428848, 6.07899, 10.452567], [-0.812085, 4.204333, 12.230107], [8.09654, 3.731389, 13.942034], [-1.615455, 8.409729, 7.000495], [-4.043196, 7.936626, 8.698195], [2.423832, 0.46703, 10.465619], [-1.608762, 8.404645, 12.21325], [-4.020281, 7.951946, 13.880581], [1.928292, 8.575603, 25.208986], [2.739963, 6.236875, 23.452706], [0.312824, 6.707286, 21.339105], [1.924179, 8.573921, 19.248722], [2.726728, 6.256506, 17.471971], [5.159352, 5.77428, 25.210904], [5.970663, 3.436822, 23.441673], [3.539227, 3.89793, 21.354978], [5.151635, 5.760975, 19.258997], [5.964931, 3.435891, 17.459323], [8.3986, 2.973364, 25.209932], [9.203609, 0.637675, 23.445198], [6.785378, 1.105447, 21.363641], [8.393105, 2.980392, 19.245025], [9.215216, 0.665737, 17.496662], [-2.116107, 7.172523, 25.209727], [-1.310758, 4.838009, 23.451592], [7.584141, 5.310243, 21.355983], [-2.105409, 7.167122, 19.256967], [-1.308639, 4.831476, 17.464986], [1.119167, 4.372664, 25.21048], [1.928051, 2.037445, 23.447127], [-0.499412, 2.510739, 21.347683], [1.116919, 4.379125, 19.244779], [1.958267, 2.027146, 17.497288], [4.354041, 1.568432, 25.211434], [-0.498295, 9.048264, 23.448428], [-2.921782, 9.505478, 21.348548], [4.365217, 1.569624, 19.247516], [-0.499166, 9.029391, 17.47212], [0.310826, 0.17055, 25.210022], [6.781116, 7.640949, 23.446912], [4.35318, 8.107358, 21.346603], [0.308841, 0.177021, 19.279386], [6.757172, 7.629975, 17.527827]]}}, "notes_on_the_results": {"warnings": ["Whatever its alignment is said to be, the junction has next to no gap, by HSE06's or r²SCAN's edges or at the k-points of the strained stack. Electrons can then cross between the sheets, which the stack's coarse k-mesh counts badly, so the dipole, the barriers and the type of alignment are unreliable."]}, "run_times": ["HSE06 bands of a free sheet in our DFT code, on 12×12 k-points (5 atoms): 51 s on 16 vCPUs (AMD EPYC).", "HSE06 bands of a free sheet with spin–orbit coupling in our DFT code, on 12×12 k-points (5 atoms): 3,155 s on 16 vCPUs (Intel Xeon).", "r²SCAN bands of a free sheet with spin–orbit coupling in our DFT code, on 24×24 k-points (5 atoms): 75 s on 16 vCPUs (Intel Xeon).", "single point in r²SCAN+rVV10, in our DFT code (70 atoms): 50 s on 16 vCPUs (Intel Xeon).", "single point in r²SCAN+rVV10, in our DFT code, 2 runs (35 atoms): 30 to 31 s each on 8 vCPUs (AMD EPYC)."]}